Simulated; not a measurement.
{"formula": "CsNaAu", "space_group": "I4/mmm", "property": "plasma frequency and Fermi velocity", "method": {"name": "r²SCAN", "program": "The DFT code and BoltzTraP2 26.3.1", "known_error": "In our tests on 28 metals, its plasma frequencies missed the measured ones by 13% in the median and were mostly too high, most of all in the magnets Fe and FeSn, at 1.7 and 2.6 times the measured."}, "notes": ["BoltzTraP2 interpolated the bands from 100 irreducible k-points. The sums over the Fermi surface are at 300 K, without spin–orbit coupling. The plasma frequency is Drude's, unscreened. All electrons are taken to have one mean free path λ, which isn't calculated. Correlations that make electrons heavier are left out."], "values": {"plasma_frequency_eV": 2.04, "rms_fermi_velocity_1e5_m_per_s": 4.15, "resistivity_times_mean_free_path_1e-16_ohm_m2": 54.8, "lowest_plasma_frequency_eV": 1.38, "highest_plasma_frequency_eV": 2.29, "resistivity_times_mean_free_path_along_best_axis_1e-16_ohm_m2": 45.1, "resistivity_times_mean_free_path_along_worst_axis_1e-16_ohm_m2": 96.7}, "structure": {"cell": {"a": 5.272, "c": 16.39}, "sites": [["Cs", "4e", 0, 0, 0.1838], ["Na", "4c", 0, 0.5, 0], ["Au", "4e", 0, 0, 0.4124]], "relaxed_in": "r²SCAN", "starting_structure": "a calculated one from the Alexandria database"}, "ground_state": {"method": "r²SCAN", "program": "dft", "energy_above_hull_meV_per_atom": 15, "magnetic_order": "none"}, "notes_on_the_results": {"notes": ["The plasma frequency is 2.29 eV in the ab plane and 1.38 along c, with a root mean square of 2.04. On their own k-mesh, these sums have 0.35 states per eV and atom at the Fermi level.", "The resistivity times λ is 45.1 × 10⁻¹⁶ Ω m² in the ab plane and 96.7 along c, with a harmonic mean of 54.8."]}, "run_times": {"this_property": ["r²SCAN single point with band energies, 2 runs (6 atoms, 243 k-points): 7 s (bands at 46 k-points) and 7 s (bands at 100 k-points) on 4 vCPUs (AMD EPYC).", "r²SCAN single point with band energies (6 atoms, 243 k-points, bands at 320 k-points): 5 s on 16 vCPUs (AMD EPYC).", "BoltzTraP2, band interpolation and Boltzmann transport, 2 runs (6 atoms, 2 bands): 3 s (46 irreducible k-points) and 3 s (100 irreducible k-points) on 4 vCPUs (AMD EPYC).", "Together these used 2.7 vCPU-minutes."]}}